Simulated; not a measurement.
{"formula": "CsPdCl3", "space_group": "Ibam", "property": "band gap under pressure", "method": {"name": "r²SCAN+rVV10, from cells of slightly less and more volume with the shape and atoms relaxed, at 0 K", "program": "dft", "known_error": "In our tests of r²SCAN on nine mostly stiff crystals without moments, the gap's dE/d ln V was on average 1.0 eV from the measured one and its dE/dP 7 meV per GPa, though a soft crystal's error per GPa can be many times that."}, "notes": ["The remaining notes are on the crystal's structure and ground state.", "In our tests on compounds of Rh, Ir, Pd, Pt or Au with oxygen or a halogen, the gap in r²SCAN+rVV10 was typically 30 to 50% narrower than HSE06's, which may itself be too wide."], "caution": "Some of these results are doubtful; see the notes after them.", "structure": {"cell": {"a": 10.597, "b": 13.689, "c": 8.204}, "sites": [["Cs", "8g", 0, 0.1767, 0.25], ["Pd", "8j", 0.1462, 0.4487, 0], ["Cl", "8j", 0.062, 0.6064, 0], ["Cl", "8j", 0.1522, 0.0065, 0], ["Cl", "8j", 0.2215, 0.292, 0]], "relaxed_in": "r²SCAN+rVV10", "starting_structure": "a calculated one from the Materials Project"}, "values": {"gap_slope_with_pressure_meV_per_GPa": -54.9, "gap_slope_with_log_volume_eV": 0.74, "least_direct_gap_slope_with_log_volume_eV": 0.74, "hydrostatic_bulk_modulus_GPa": 13.5}, "ground_state": {"method": "r²SCAN+rVV10", "program": "dft", "energy_above_hull_meV_per_atom": 48, "band_gap_eV": 1.68, "magnetic_order": "none"}, "notes_on_the_results": {"notes": ["With 2% less and more volume (steps of 0.02 in ln V), and the shape and atoms relaxed, the pressure changes by +0.29 and −0.25 GPa, which is a bulk modulus of 13.5 GPa. Each 1% of volume changes a by 0.06%, b by 0.13% and c by 0.81%.", "The r²SCAN+rVV10 gap changes by −16 meV when squeezed and by +14 meV when stretched, so dE/d ln V is 0.74 eV and dE/dP is −54.9 meV per GPa.", "The gap stays direct, so the least direct gap has nearly the same slope.", "A slope of under 1 eV in the volume is within the method's error, so even its sign is unsure.", "The remaining notes are on the crystal's structure and ground state.", "The crystal lies 48 meV per atom above another structure of this formula, one from the Materials Project in space group Pm-3m."]}, "run_times": {"this_property": ["r²SCAN+rVV10 relaxation in a fixed cell, 6 runs (20 atoms, 72 k-points): from 13 s (1 step) to 26 s (4 steps) on 16 vCPUs (AMD EPYC), summing to 1.9 min.", "r²SCAN+rVV10 single point with band energies, 3 runs (20 atoms, 3×3×3 k-mesh, bands at 40 k-points): 13 to 14 s each on 16 vCPUs (AMD EPYC), summing to 40 s.", "Together these used 41 vCPU-minutes."]}}